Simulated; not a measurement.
{"formula": "Sr2Mg2As3", "space_group": "C2/m", "property": "refractive index and optical absorption", "method": {"name": "r²SCAN+rVV10 by independent particles, moved to HSE06's gap, without excitons, local fields, phonons or spin–orbit coupling", "program": "dft", "known_error": "In our tests on 54 crystals with direct gaps over 1.2 eV, it missed the refractive index measured below the gap by 3% on average, while Abbe numbers were about a quarter too high, and absorption near the edge was often only half the measured."}, "notes": ["Local fields, which are strong in a molecule or a molecular ion, would lower the index most along its bonds, and can halve the birefringence.", "The onsets share the error of HSE06's gap. In our tests on 150 semiconductors to which it gave 1 to 4 eV, HSE06 missed the measured gap by 0.3 eV on average, and was up to about 1 eV too narrow in ionic ones.", "Coordinates of k are in the reciprocal axes of the conventional cell."], "caution": "The crystal's structure or ground state is in some doubt; see the notes after the results.", "values": {"refractive_index_at_long_wavelengths": 2.86, "electronic_permittivity": 8.21, "refractive_index_at_589_nm": 3.34, "refractive_index_at_589_nm_by_polarisation": {"at 23° from a": 3.12, "along b": 3.23, "at 59° from c": 3.65}, "birefringence_at_long_wavelengths": 0.21, "birefringence_at_589_nm": 0.53, "abbe_number": null, "onset_of_direct_absorption_at_1_per_μm_eV": 1.51, "onset_above_band_gap_eV": 0.51, "onset_of_direct_absorption_at_10_per_μm_eV": 2.22, "direct_absorption_at_589_nm_per_μm": 7.5, "efficiency_of_an_ideal_solar_cell_0.5_μm_thick_by_direct_absorption_percent": 21.8}, "structure": {"cell": {"a": 16.411, "b": 4.413, "c": 12.309, "beta": 126.12}, "sites": [["Sr", "4i", 0.1134, 0, 0.4629], ["Sr", "4i", 0.2304, 0, 0.8311], ["Mg", "4i", 0.0878, 0, 0.156], ["Mg", "4i", 0.4595, 0, 0.1829], ["As", "4i", 0.1172, 0, 0.9654], ["As", "4i", 0.3463, 0, 0.6953], ["As", "4i", 0.4256, 0, 0.3782]], "relaxed_in": "r²SCAN+rVV10", "starting_structure": "a calculated one, made by putting other elements into a structure from the Materials Project or the Crystallography Open Database and relaxing it with the learned potential PET-OMat"}, "ground_state": {"method": "r²SCAN+rVV10", "program": "dft", "energy_above_hull_meV_per_atom": 26, "magnetic_order": "none"}, "notes_on_the_results": {"notes": ["Every transition is moved up by 0.31 eV, which makes the least direct gap 1.10 eV, as in HSE06. The band gap in HSE06 is 1.00 eV, and without phonons nothing is absorbed between the two.", "The transition across r²SCAN+rVV10's least direct gap, at a point near k = (0.53, 0, 0), is weak: its Kane energy 2|p|²/m is 0.01 eV, as a mean over polarisations. The first transition at that point whose mean Kane energy is 1 eV or more lies 0.90 eV higher.", "Direct absorption that is under 1 per μm, but can still matter in a thick piece, begins at the least direct gap of 1.10 eV.", "Some polarisation reaches 1 per μm at 1.14 eV, and each has done so by 1.67 eV. But they don't all reach it at once until 1.87 eV.", "Up to 8 eV, the mean ε₂, smoothed, has a peak of 14 at 4.6 eV.", "Light of 589 nm lies above the direct gap, so the index there is the real part of a complex one, which we haven't tested and which can change fast with the wavelength. The mean index doesn't rise from 656 nm to 486, where it is 3.30 and 3.27, so it has no Abbe number.", "Sunlight (AM1.5G) offers 48.3 mA/cm² above the band gap of 1.00 eV, of which a film 500 nm thick on a mirror, with no reflection at its front, absorbs 33.9 by direct transitions. With only the radiative loss of a perfect absorber with that gap, a film's efficiency would be 21.8%.", "The remaining notes are on the crystal's structure and ground state.", "At its size, the gap in r²SCAN+rVV10 is typically 20 to 40% too narrow, by our tests, and can be under half the real one."]}, "run_times": {"this_property": ["HSE06 single point with band energies (14 atoms, 54 k-points, bands at 5 k-points): 29 s on 32 vCPUs (AMD EPYC).", "r²SCAN+rVV10 single point with independent-particle optics, 2 runs (14 atoms, 108 k-points): 21 s (1 k-point for the optics, 42 empty bands) and 4.6 min (86 empty bands) on 16 vCPUs (AMD EPYC).", "Together these used 94 vCPU-minutes."]}}